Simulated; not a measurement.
{"formula": "AgGaTeSe", "space_group": "I2_12_12_1", "property": "lattice thermal conductivity", "of": {"temperature_K": 600}, "method": {"name": "the phonons' Boltzmann equation with three-phonon, four-phonon and isotope scattering, and wave-like tunnelling between branches, on forces from r²SCAN+rVV10", "program": "The DFT code, phono3py 4.13 and FourPhonon 1.3, with our own scripts for the force constants", "known_error": "In our tests near 300 K, some in PBEsol, crystals that were too anharmonic for this method or had imaginary modes came out at 0.3 to 4 times the measured value."}, "notes": ["Te and Se are ordered here on sites with like surroundings, over which a real sample may mix them at random. The conductivity is the ordered model's. Scattering by disorder is left out, so the disordered alloy's may be several times lower, above all where it mixes unlike masses.", "Wavevectors q are in the reciprocal axes of the conventional cell.", "The values leave out spin–orbit coupling.", "The remaining notes are on the crystal's structure and ground state.", "r²SCAN+rVV10 puts Cu's and Ag's filled d levels too high, so such a compound's gap is typically 0.6 to 1.1 eV too narrow, and can close.", "With spin–orbit coupling a gap in r²SCAN+rVV10 is usually too narrow, so it needn't be nearer the real one than the gap without."], "caution": "Some of these results are doubtful; see the notes after them.", "structure": {"cell": {"a": 6.056, "b": 6.284, "c": 11.436}, "sites": [["Ag", "4c", 0, 0.25, 0.1086], ["Ga", "4c", 0, 0.25, 0.6192], ["Te", "4a", 0.7381, 0, 0.25], ["Se", "4b", 0.25, 0.9623, 0]], "relaxed_in": "r²SCAN+rVV10", "starting_structure": "a calculated one from the Materials Project"}, "values": {"conductivity_W_per_m_K": null}, "ground_state": {"method": "r²SCAN+rVV10", "program": "dft", "energy_above_hull_meV_per_atom": 15, "magnetic_order": "none"}, "notes_on_the_results": {"notes": ["The conductivity isn't settled, since in displacements as large as thermal motion's at 600 K the cubic forces are 32.1% of the harmonic ones, and we trust force constants of the lattice at rest only up to 30%. The fitted force constants give no imaginary phonon.", "Its phonons' widths are on average 14.0% of their frequencies, where we trust this perturbation theory only up to 8%. Without four-phonon scattering, whose calculated rates are unsure once they are so high, the mean width would be 9.3%. The solution itself came to 0.37 W/(m K), as a mean over directions. That and the figures below may be far off, and count as no values. In our tests, crystals that were too anharmonic mostly came out at 0.4 to 0.9 times their measured conductivities, but CuI at 4 times. The force constants were fitted to the forces in 178 randomly displaced supercells, with Born charges found by perturbation theory with r²SCAN.", "By direction, the solution came to 0.35 W/(m K) along a, 0.39 along b and 0.36 along c.", "The heat capacity is 1.51 MJ/(m³ K). In displacements as large as classical thermal motion's, the cubic forces are 32% of the harmonic ones. The strongest bonds set that figure, which says little of a loosely held atom. Over all the modes, most of which carry little heat, the phonons' widths are on average 14.0% of their frequencies, and would be 9.3% without four-phonon scattering. Four-phonon collisions make 42% of the scattering of those that carry the heat.", "Half of the heat is carried by phonons below 37 cm⁻¹, and nine tenths below 95, in a spectrum that reaches 247 and whose widest gap runs from 175 to 208. Half is carried by free paths of over 1.6 nm, in modes that hold 2.7% of the heat capacity. Half is carried by phonons that are faster than 1.3 km/s, and half by those that live longer than 1.4 ps. These medians follow whichever modes still carry the heat, so more scattering can raise them.", "By frequency, in steps of 20 cm⁻¹ from zero, the shares of the heat are 25, 30, 13, 11, 13, 2, 1 and 0%, with 5% above 160. By branch, counted from the lowest at each wavevector, the first 6 carry 14, 16, 9, 11, 12 and 4%, and the other 18 together 34%.", "These are the 8 modes with the largest shares of the heat on this mesh of 1,210 wavevectors, each with its number of equivalent wavevectors, its frequency, speed and lifetime, and their joint share: branch 4 at q = (0, 0, 1/5), ×2, 19 cm⁻¹, 3.1 km/s, 8.7 ps, 3.0%; branch 2 at q = (0, 1/11, 0), ×2, 9 cm⁻¹, 1.9 km/s, 27 ps, 2.7%; branch 2 at q = (1/11, 0, 0), ×2, 9 cm⁻¹, 1.7 km/s, 18 ps, 1.6%; branch 5 at q = (1/11, 1/11, 1/5), ×8, 34 cm⁻¹, 2.9 km/s, 1.9 ps, 1.5%; branch 1 at q = (0, 1/11, 0), ×2, 8 cm⁻¹, 1.6 km/s, 19 ps, 1.4%; branch 1 at q = (0, 1/11, 1/5), ×4, 10 cm⁻¹, 1.3 km/s, 14 ps, 1.3%; branch 1 at q = (1/11, 1/11, 1/5), ×8, 12 cm⁻¹, 1.3 km/s, 7.4 ps, 1.2%; branch 5 at q = (1/11, 0, 1/5), ×4, 27 cm⁻¹, 2.8 km/s, 2.5 ps, 1.1%. The modes nearest Γ also stand for the longer waves that the mesh misses, so their shares, and those of the lowest frequencies, depend on the mesh. The four-phonon rates are sampled at random, so the lifetime and share of a mode that is scattered mostly that way can be far off.", "It would be 55% higher without four-phonon scattering, the same with one isotope of each element, and 1% lower by relaxation times, which treat every collision as resisting the flow. Tunnelling between modes gives 48% of it, or 0.18 W/(m K), which is left out of the shares of the heat above. Our own correction for the longest sound waves, which phono3py's mesh samples poorly, gives 4% of the conductivity. In grains of 100 nm, whose walls scatter every phonon, it is 0.36 W/(m K), or 97% as much. Of the heat in those grains, tunnelling aside, half is carried below 38 cm⁻¹ and nine tenths below 97, and the lowest three branches carry 37%. With the bulk crystal's tunnelling, the conductivity within such a grain is 0.34 W/(m K) along a, 0.38 along b and 0.35 along c. Tunnelling isn't calculated again for the mean values without four-phonon scattering, with one isotope of each element and in grains, but is held at 0.18 W/(m K).", "By the fitted force constants, the lowest optical mode at Γ is 15 cm⁻¹, with 61% of its kinetic energy on Ag, 23% on Te and 11% on Se; and the lowest mode of the waves that double the cell, at the zone-boundary point q = (0, 0, 1), is 19 cm⁻¹, with 66% of its kinetic energy on Ag, 21% on Se and 12% on Te. Under 40 cm⁻¹ the fit can be off by tens of cm⁻¹, and can hide a weak instability.", "At 600 K its phonons are strongly damped. Heat then also shifts their frequencies, which is left out, and can change the value by a third or more.", "A separate calculation of its harmonic spectrum, by frozen waves, found no imaginary mode at its own wavevectors."]}, "run_times": {"this_property": ["Drawing of randomly displaced supercells: 2 s on 4 vCPUs (AMD EPYC).", "r²SCAN+rVV10 single point, 168 runs: from 9 s (24 atoms, 12 k-points) to 39 s (40 atoms, 16 k-points) on 16 vCPUs (AMD EPYC), summing to 49 min.", "r²SCAN+rVV10 single point, 14 runs (24 atoms, 9 k-points): 22 to 31 s each on 4 vCPUs (AMD EPYC), summing to 6.4 min.", "r²SCAN DFPT permittivity and Born charges with their ground state (8 atoms, 5×5×5 k-mesh, 7×7×7 k-mesh for the density and further k-points of its own for the field's response): 1.9 min on 16 vCPUs (AMD EPYC).", "phono3py and FourPhonon, phonon Boltzmann transport with three-phonon scattering and randomly sampled four-phonon processes, after a fit of force constants to given forces (8 atoms, 1,210 three-phonon q-points): 3.3 min on 16 vCPUs (AMD EPYC).", "Together these used 15 vCPU-hours."]}}